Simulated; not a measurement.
{"formula": "LiPtBe4", "space_group": "F-43m", "property": "plasma frequency and Fermi velocity", "method": {"name": "r²SCAN", "program": "The DFT code and BoltzTraP2 26.3.1", "known_error": "In our tests on 28 metals, its plasma frequencies missed the measured ones by 13% in the median and were mostly too high, most of all in the magnets Fe and FeSn, at 1.7 and 2.6 times the measured."}, "notes": ["BoltzTraP2 interpolated the bands from 120 irreducible k-points. The sums over the Fermi surface are at 300 K, without spin–orbit coupling. The plasma frequency is Drude's, unscreened. All electrons are taken to have one mean free path λ, which isn't calculated. Correlations that make electrons heavier are left out."], "values": {"plasma_frequency_eV": 6.08, "rms_fermi_velocity_1e5_m_per_s": 6.73, "resistivity_times_mean_free_path_1e-16_ohm_m2": 9.33}, "structure": {"cell": {"a": 6.093}, "sites": [["Li", "4a", 0, 0, 0], ["Pt", "4c", 0.25, 0.25, 0.25], ["Be", "16e", 0.6246, 0.6246, 0.6246]], "relaxed_in": "r²SCAN", "starting_structure": "a calculated one from the Alexandria database"}, "ground_state": {"method": "r²SCAN", "program": "dft", "energy_above_hull_meV_per_atom": 0, "magnetic_order": "none"}, "notes_on_the_results": {"notes": ["On their own k-mesh, these sums have 0.29 states per eV and atom at the Fermi level."]}, "run_times": {"this_property": ["r²SCAN single point with band energies, 3 runs (6 atoms, 9×9×9 k-mesh): from 5 s (bands at 56 k-points) to 6 s (bands at 120 k-points) on 4 vCPUs, summing to 16 s.", "BoltzTraP2, band interpolation and Boltzmann transport, 2 runs (6 atoms, 3 bands): 6 s (120 irreducible k-points) and 7 s (56 irreducible k-points) on 4 vCPUs (AMD EPYC).", "Together these used 1.9 vCPU-minutes."]}}